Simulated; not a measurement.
{"formula": "YAg5Cl8", "space_group": "I-4", "property": "spin–orbit splittings at the band edges", "method": {"name": "r²SCAN with spin–orbit coupling", "program": "dft", "known_error": "In our tests on 11 semiconductors with no atom heavier than tellurium, r²SCAN's split-off energies were typically 5% under the measured ones (in Carrier and Wei, arXiv:cond-mat/0403409), while its gaps are usually too narrow, and its spin splittings have had only one test against measurement (Sakano et al., arXiv:1205.3005)."}, "notes": ["The bands, and so the gap, were made self-consistent with spin–orbit coupling, with no atom moved.", "Coordinates of k are in the reciprocal axes of the conventional cell.", "The remaining notes are on the crystal's structure and ground state.", "r²SCAN puts Cu's and Ag's filled d levels too high, so such a compound's gap is typically 1 to 2 eV too narrow, and can close."], "values": {"r²SCAN_gap_without_the_coupling_eV": 2.39, "r²SCAN_gap_with_the_coupling_eV": 2.36, "valence_top_at": "zone-boundary point k = (0.5, 0.5, 0.5)", "conduction_bottom_at": "Γ", "valence_spin_splitting_meV": 20, "conduction_spin_splitting_meV": 0, "conduction_spin_splitting_coefficient_α_eV_Å": "under 0.05"}, "structure": {"cell": {"a": 8.647, "c": 8.264}, "sites": [["Ag", "2a", 0, 0, 0], ["Ag", "8g", 0.1267, 0.2496, 0.6559], ["Y", "2c", 0, 0.5, 0.25], ["Cl", "8g", 0.0289, 0.3064, 0.9522], ["Cl", "8g", 0.0448, 0.2062, 0.3387]], "relaxed_in": "r²SCAN", "starting_structure": "a calculated one from the Alexandria database"}, "ground_state": {"method": "r²SCAN", "program": "dft", "energy_above_hull_meV_per_atom": 31, "magnetic_order": "none"}, "notes_on_the_results": {"notes": ["Without the coupling, neither edge is a threefold level that lies clear of the other bands, so no split-off energy is given.", "Spins at the valence edge: the band's two branches lie 20 meV apart, with their spins along [0 0 1]. The edge is a valley away from the k-points at which time reversal makes them meet, so it has no linear coefficient. Of such points the band comes nearest to the edge at the zone-boundary point k = (0.5, 0.5, 0), 29 meV lower, near which its branches part by 2αk, with α of 0.05 eV Å roughly along [1 3 0], under 0.05 along [0 0 1], and next to nothing at right angles to both.", "Spins at the conduction edge: the band's two branches lie within 1 meV of each other. Near Γ they have no splitting that is linear in k, or one with a coefficient under 0.05 eV Å."]}, "run_times": {"this_property": ["r²SCAN+SOC single point with band energies (14 atoms, 3×3×3 k-mesh, with a search for the band edges over many further k-points): 41 s on 16 vCPUs (Intel Xeon)."]}}